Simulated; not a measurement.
{"formula": "NpAsP", "space_group": "P4/nmm", "property": "magnetic ground state among collinear orders", "method": {"name": "r²SCAN", "program": "dft", "known_error": "On compounds of Ce, Yb and the actinides in our tests, it told rightly whether a magnet has a net moment or is an antiferromagnet in 29 of 41, and gave moments to 30 of 43 that have no magnetic order."}, "notes": ["The moments are spins alone, and a site's is that within a sphere whose radius is about 0.4 of its atom's shortest bond.", "The values with spin–orbit coupling rest on a further run, with no atom moved and the spins started along c. All the others leave it out. A small change in an actinide's spin doesn't show that the coupling matters little.", "A partly filled 5f shell has several states in r²SCAN, and a calculation can end in one that is up to 0.1 eV per atom above the lowest, with another gap and another ranking of the magnetic orders. In our tests, r²SCAN's volumes for metals with moments on uranium, plutonium or americium ran from 6% too small to 15% too large.", "The moments on neptunium are the spins alone, without the orbital moment, which opposes the spin and is usually as large or larger. The real moments on neptunium, and their order, may be quite different, and in many such metals they vanish.", "DFT can miss strong correlation in the 5f bands of neptunium, so the real states at the Fermi level may be quite different.", "r²SCAN can give a metal moments that are too large, or that the real one lacks, and can choose the wrong order."], "caution": "Some of these results are doubtful; see the notes after them.", "structure": {"origin_choice": 2, "cell": {"a": 3.906, "c": 8.134}, "sites": [["Np", "2c", 0.25, 0.25, 0.2947], ["As", "2a", 0.75, 0.25, 0], ["P", "2c", 0.25, 0.25, 0.6385]], "relaxed_in": "r²SCAN", "starting_structure": "a guess, made by putting other elements into another crystal's structure, and relaxing or resizing it with learned potentials"}, "values": {"magnetic_order": "antiferromagnetic", "kind_of_order_is_decided_in_this_method": false, "net_moment_μB_per_formula_unit": 0.0, "site_moments_μB": {"Np": [3.0, -3.0], "As": [0.06, -0.06], "P": [0.09, -0.09]}, "with_spin_orbit": {"sizes_of_spin_moments_μB": {"Np": 2.79}}, "without_it_on_the_same_k_points": {"sizes_of_spin_moments_μB": {"Np": 2.99}}, "list_of_orders": [{"order": "the ground state's order (spins opposed in none of the Np–Np pairs at 3.91 Å, all at 4.33 Å and none at 5.53 Å)", "energy_meV_per_magnetic_atom": -3.0}, {"order": "parallel spins", "energy_meV_per_magnetic_atom": 0}, {"order": "spins opposed in none of the Np–Np pairs at 3.91 Å, none at 4.33 Å and half at 5.53 Å", "energy_meV_per_magnetic_atom": 1.3}, {"order": "spins opposed in half of the Np–Np pairs at 3.91 Å, half at 4.33 Å and 3/4 at 5.53 Å", "energy_meV_per_magnetic_atom": 4.6}, {"order": "spins opposed in all of the Np–Np pairs at 3.91 Å, half at 4.33 Å and 1/4 at 5.53 Å", "energy_meV_per_magnetic_atom": 6.0}]}, "ground_state": {"method": "r²SCAN", "program": "dft", "energy_above_hull_meV_per_atom": 43}, "notes_on_the_results": {"notes": ["By their coarse meshes of k-points, the list's energies can be several meV off.", "The magnetic order is undecided, since the lowest states are too close to rank with confidence. One of them has a net moment of 3.0 μB per formula unit, and the values are for another. Spins are parallel out to 3.91 Å, and opposed in all of the Np–Np pairs at 4.33 Å and in none at 5.53 Å. The spins form (001) layers 3.3 to 4.8 Å apart, two up and two down.", "This is the lowest state found from seven collinear starts. The list's distances and energies, per Np, are from rougher runs with fewer k-points, on the structure relaxed from parallel spins. With the full k-points, and relaxed only where that promised a gain, this state lies 2.4 meV per Np below parallel spins. Relaxing this order promised next to no gain, so its structure is the one to which the parallel start relaxed. The list leaves out further states, from +13.6 up.", "Spin–orbit coupling takes the ground state's density of states at the Fermi level from 0.49 to 0.66 per eV per atom. So large a change may come from a sharp peak, and is then unreliable."]}}